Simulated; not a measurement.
{"formula": "V3MoS8", "space_group": "Cm", "property": "lattice thermal conductivity", "of": {"temperature_K": 600}, "method": {"name": "the phonons' Boltzmann equation with three-phonon, four-phonon and isotope scattering but none by electrons or spins, and wave-like tunnelling between branches, on forces from r²SCAN+rVV10", "program": "The DFT code, phono3py 4.13 and FourPhonon 1.3, with our own scripts for the force constants", "known_error": "In our test on six metals, against the lattice's part in published calculations that have the electrons' scattering, three came within 15% and three were about 2 to 4 times too high, and four carbides and nitrides that we checked for their high values were 4 to 9 times too high."}, "notes": ["The conductivity is a mean over directions, for the perfect lattice as it is at 0 K, whether or not that survives to this temperature.", "The force constants were fitted to the forces in 128 randomly displaced supercells, without the long-range forces of Born charges, which need a gap.", "Across weak bonds the value is the least sure: in three layered crystals, other random supercells moved it by 11 to 24%, and the ratio of the best direction to the worst by up to 37%.", "The forces are those of the ferromagnetic state that was calculated, at 0 K. Heat that the spins carry is left out, and so is their scattering of phonons. That scattering would lower the lattice's part, above all where the spins are disordered.", "The strongest bonds set the cubic forces' share, which says little of a loosely held atom.", "The carriers' medians are weighted by the heat that each mode carries, and that of the free path needn't be the product of the other two. These medians follow whichever modes still carry the heat, so more scattering can raise them.", "The carriers' speed along a direction is only its part that way, and the figures that name no direction are of the mean.", "Branches are counted from the lowest at each wavevector.", "The phonons' mesh has 810 wavevectors, and a listed mode's share of the heat is that of all its equivalent wavevectors together. The modes nearest Γ also stand for the longer waves that the mesh misses, so their shares, and those of the lowest frequencies, depend on the mesh.", "Tunnelling between branches is in the conductivity, and is left out of the shares of the heat and of the medians.", "The grains' walls are taken to scatter every phonon. The values by axis within one grain include tunnelling.", "The crystal is taken as perfectly ordered, and any mixing of its elements on one kind of site, as in a solid solution, would usually lower the conductivity, and greatly if their masses differ widely.", "An element's sites are numbered in the order in which the structure lists them.", "The heat capacity and the diffusivity too are the vibrations' alone.", "The supercells' electrons are smeared by 0.2 eV, which weakens any anomaly that comes from the Fermi surface.", "Wavevectors q are in the reciprocal axes of the conventional cell.", "The remaining notes are on the crystal's structure and ground state.", "Without a U, r²SCAN+rVV10 can turn an insulating sulfide or selenide with moments into a metal, as r²SCAN did GaV₄S₈ in our tests, though most such metals had no gap in HSE06 either.", "r²SCAN+rVV10 can give a metal moments that are too large, or that the real one lacks, and can choose the wrong order."], "caution": "The crystal's structure or ground state is in some doubt; see the notes after the results.", "structure": {"cell": {"a": 24.151, "b": 3.174, "c": 5.515, "beta": 94.37}, "sites": [["V", "2a", 0, 0, 0], ["V", "2a", 0.2506, 0, 0.7456], ["V", "2a", 0.5001, 0, 0.5], ["Mo", "2a", 0.7506, 0, 0.2528], ["S", "2a", 0.0616, 0, 0.3535], ["S", "2a", 0.1879, 0, 0.0574], ["S", "2a", 0.3134, 0, 0.0993], ["S", "2a", 0.4388, 0, 0.8125], ["S", "2a", 0.5615, 0, 0.8537], ["S", "2a", 0.6885, 0, 0.5696], ["S", "2a", 0.8129, 0, 0.611], ["S", "2a", 0.9388, 0, 0.3129]], "relaxed_in": "r²SCAN+rVV10", "starting_structure": "a guess, made by putting other elements into another crystal's structure, and relaxing or resizing it with learned potentials"}, "values": {"conductivity_W_per_m_K": 16, "conductivity_by_axis_W_per_m_K": {"a": 0.98, "b": 26, "c": 21}, "principal_conductivities_W_per_m_K": [0.87, 21, 26], "isotopically_pure_conductivity_W_per_m_K": 16, "conductivity_in_100_nm_grains_W_per_m_K": 11, "conductivity_by_axis_within_one_100_nm_grain_W_per_m_K": {"a": 0.59, "b": 18, "c": 15}, "frequency_below_which_heat_is_carried_in_100_nm_grains_cm-1": {"50%": 121, "90%": 220}, "percent_of_heat_by_the_lowest_three_branches_in_100_nm_grains": 32, "lattice_thermal_diffusivity_mm2_per_s": 7.1, "isochoric_heat_capacity_MJ_per_m3_K": 2.26, "heat_carriers": {"median_free_path_nm": 34, "median_speed_km_per_s": 3.7, "median_lifetime_ps": 7.6, "percent_of_heat_capacity_that_carries_half_the_heat": 3.5}, "heat_carriers_along_the_best_direction": {"median_speed_km_per_s": 3.3, "median_lifetime_ps": 7.3, "percent_of_heat_capacity_that_carries_half_the_heat": 2.5}, "heat_carriers_along_the_worst_direction": {"median_speed_km_per_s": 1.8, "median_lifetime_ps": 27, "percent_of_heat_capacity_that_carries_half_the_heat": 0.08}, "frequency_below_which_heat_is_carried_cm-1": {"50%": 104, "90%": 207}, "percent_of_heat_by_frequency_cm-1": {"0 to 50": 16, "50 to 75": 18, "75 to 100": 13, "100 to 125": 14, "125 to 150": 14, "150 to 175": 8, "175 to 200": 6, "200 to 225": 4, "225 to 250": 2, "over 250": 5}, "percent_of_heat_by_branch": {"1": 10, "2": 13, "3": 11, "4": 12, "5": 16, "6": 14, "7 to 36": 25}, "modes_that_carry_the_most_heat": [{"branch": 4, "at": "q = (1/3, 1/15, 0)", "equivalent_wavevectors": 4, "frequency_cm-1": 49, "speed_km_per_s": 6.0, "lifetime_ps": 24, "percent_of_heat": 1.0}, {"branch": 4, "at": "q = (0, 0, 1/9)", "equivalent_wavevectors": 2, "frequency_cm-1": 46, "speed_km_per_s": 6.8, "lifetime_ps": 30, "percent_of_heat": 1.0}, {"branch": 5, "at": "q = (0, 1/15, 1/9)", "equivalent_wavevectors": 4, "frequency_cm-1": 66, "speed_km_per_s": 6.5, "lifetime_ps": 17, "percent_of_heat": 0.8}, {"branch": 2, "at": "q = (1/3, 1/15, 0)", "equivalent_wavevectors": 4, "frequency_cm-1": 30, "speed_km_per_s": 4.4, "lifetime_ps": 36, "percent_of_heat": 0.8}, {"branch": 4, "at": "q = (0, 1/15, 0)", "equivalent_wavevectors": 2, "frequency_cm-1": 48, "speed_km_per_s": 6.3, "lifetime_ps": 26, "percent_of_heat": 0.8}, {"branch": 5, "at": "q = (1/3, 1/15, −1/9)", "equivalent_wavevectors": 4, "frequency_cm-1": 67, "speed_km_per_s": 6.4, "lifetime_ps": 18, "percent_of_heat": 0.8}, {"branch": 5, "at": "q = (1/3, 1/15, 1/9)", "equivalent_wavevectors": 4, "frequency_cm-1": 67, "speed_km_per_s": 6.4, "lifetime_ps": 17, "percent_of_heat": 0.7}, {"branch": 4, "at": "q = (1/3, 0, 1/9)", "equivalent_wavevectors": 2, "frequency_cm-1": 47, "speed_km_per_s": 6.6, "lifetime_ps": 30, "percent_of_heat": 0.7}], "heat_capacity_weighted_anharmonic_linewidth_percent_of_frequency": 1.0, "cubic_forces_at_classical_thermal_displacements_percent_of_harmonic": 19, "four_phonon_percent_of_heat_carrying_phonons_scattering": 7, "tunnelling_percent_of_conductivity": 2}, "ground_state": {"method": "r²SCAN+rVV10", "program": "dft", "energy_above_hull_meV_per_atom": 26, "magnetic_order": "ferromagnetic", "kind_of_order_is_decided_in_this_method": false}, "notes_on_the_results": {"notes": ["The direction of the lowest principal value lies along the normal to b and c.", "In r²SCAN+rVV10 the crystal has no gap, or one of under 0.1 eV. Heat that electrons carry, which is most of a good metal's, is left out, and so is their scattering of phonons. In our test, InAs, InSb and black phosphorus, whose calculated gaps are under 0.1 eV, came within 13% of their measured conductivities. Cu, TiC and θ-TaN came within 15% of the lattice's part in published calculations that have that scattering, but W was 4 times as high. Al was about 2 to 3.5 times as high as published even without it. TiN, HfN, TaC and NbC, which were checked for their high values, were 4 to 9 times as high as published lattice parts.", "The conductivity would be 8% higher without four-phonon scattering, and 11% lower in the relaxation-time approximation.", "Our own correction for the longest sound waves, which phono3py's mesh samples poorly, gives 5% of the conductivity.", "By the fitted force constants, the lowest optical mode at Γ is 33 cm⁻¹, with 51% of its kinetic energy on S, 33% on V (12% on V1 and 12% on V3) and 16% on Mo; and the lowest mode of the waves that double the cell, at the zone-boundary point q = (1, 0, 0), is 22 cm⁻¹, moving the atoms mostly along b, with 47% of its kinetic energy on S (11% on S3 and 11% on S2), 34% on Mo and 19% on V (18% on V2). Under 40 cm⁻¹ the fit can be off by tens of cm⁻¹, and can hide a weak instability. A mode can be low because its atoms are heavy, so these shares needn't show which atom is held most loosely.", "A separate calculation of its harmonic spectrum, by frozen waves, found no imaginary mode at its own wavevectors.", "The remaining notes are on the crystal's structure and ground state.", "The magnetic order is undecided, since the lowest states are too close to rank with confidence."]}, "run_times": {"this_property": ["Drawing of randomly displaced supercells: 1 s on 4 vCPUs (AMD EPYC).", "r²SCAN+rVV10 single point, 146 runs (spin-polarised): from 36 s (48 atoms, 18 k-points) to 5.9 min (60 atoms, 48 k-points) on 16 vCPUs, summing to 3.8 h.", "phono3py and FourPhonon, phonon Boltzmann transport with three-phonon scattering and randomly sampled four-phonon processes, after a fit of force constants to given forces (12 atoms, 810 three-phonon q-points): 9.9 min on 16 vCPUs (AMD EPYC).", "Together these used 63 vCPU-hours."]}}